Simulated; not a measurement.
{"formula": "Ce2HfGeN5", "space_group": "Cmc2_1", "property": "relaxed structure and formation energy", "method": {"name": "r²SCAN", "program": "dft", "known_error": "On compounds other than oxides and halides in our tests, it missed measured formation enthalpies by 0.06 eV per atom and volumes by 1.6% on average. Its competing phases and elements may have used any of our builds. Put on one zero, their energies agreed within 0.13 meV per atom in nine of ten, but about one magnetic run in fifty ended in another state."}, "notes": ["A learned potential took the relaxation's first steps, and DFT finished it. No distortion of lower symmetry was looked for, except any that an order of spins or orbitals brings, so the crystal may be unstable against one.", "The hull is built from a list of measured and predicted phases of these elements, in the same method. Most of those were relaxed by a learned potential and then loosely by DFT, which in a few left the potential's cell as it was.", "In our tests the cohesive energies of 22 transition metals missed by 0.4 eV per atom on average, and a compound carries its elements' errors in proportion.", "The states at the Fermi level are averaged over about 0.1 eV.", "A label such as Ce1 counts that element's sites, in the structure's order.", "The formation energy is relative to fcc Ce, hcp Hf, diamond Ge and N₂ molecules.", "Our list of phases has no other structure of this formula, so none was compared.", "r²SCAN leaves the 4f electron of trivalent Ce at the Fermi level, which can make an insulator a metal. A partly filled 4f shell has several states in r²SCAN, and a calculation can end in one that is up to 0.1 eV per atom above the lowest.", "r²SCAN can give a metal moments that are too large, or that the real one lacks, and can choose the wrong order.", "The moment on Ce is the spin alone, without the orbital moment, which opposes the spin and is usually larger."], "caution": "Some of these results are doubtful; see the notes after them.", "values": {"formation_energy_eV_per_atom": -1.35, "energy_above_hull_meV_per_atom": 12, "cohesive_energy_eV_per_atom": 6.03, "band_gap_eV": 0.0, "states_at_fermi_level_per_eV_per_atom": 0.46, "unenhanced_sommerfeld_coefficient_mJ_per_K2_per_mol_of_atoms": 1.07, "density_g_per_cm3": 8.5, "volume_Å3_per_atom": 13.05, "magnetic_order": "ferromagnetic", "kind_of_order_is_decided_in_this_method": false, "net_moment_μB_per_formula_unit": 0.81, "dimensions_of_bonding": 3, "is_polar": true, "nearest_neighbours_Å": {"Ge–N": 1.87, "Hf–N": 2.1, "Ce–N": 2.36}, "neighbours": {"Ce1": "8 N (7 at 2.39 to 2.62 and 1 at 2.98 Å), 5 Ce (2 at 3.27, 1 at 3.64 and 2 at 3.83 Å), 3 Hf (1 at 3.35 and 2 at 3.49 Å) and 4 Ge (2 at 3.39 and 2 at 3.60 Å) [1 more N at 3.58 Å]", "Ce2": "8 N (5 at 2.36 to 2.45 and 3 at 2.78 to 2.87 Å), 3 Hf (1 at 3.15 and 2 at 3.45 Å), 2 Ge at 3.20 Å and 5 Ce (2 at 3.27, 1 at 3.64 and 2 at 3.83 Å)", "Hf": "6 N at 2.10 to 2.30 Å, 6 Ce at 3.15 to 3.49 Å, 2 Hf at 3.27 Å and 2 Ge at 3.40 Å [HfN₆ octahedron, angles 81 to 97°]", "Ge": "4 N (1 at 1.87, 1 at 1.89 and 2 at 1.91 Å) and 2 Ce at 3.20 Å [GeN₄ tetrahedron, angles 99 to 118°]", "N1": "2 Ge at 1.91 Å (118° apart), 1 Hf at 2.30 Å and 2 Ce at 2.78 and 2.98 Å", "N2 and N3": "2 Hf at 2.19 to 2.23 Å and 3 Ce at 2.36 to 2.58 Å", "N4": "1 Ge at 1.89 Å, 1 Hf at 2.10 Å (Ge–N–Hf 166°) and 4 Ce (2 at 2.62 and 2 at 2.87 Å)", "N5": "1 Ge at 1.87 Å and 4 Ce (2 at 2.45 and 2 at 2.53 Å)"}, "shortest_distances_of_other_pairs_Å": {"Ge–Ge": 3.27}, "lowest_mixture_of_other_formulas": [{"formula": "Ce3N4", "space_group": "R-3m", "share_of_atoms": 0.432, "formation_energy_eV_per_atom": -1.582, "structure_is_by_analogy": true}, {"formula": "CeHf3N5", "space_group": "Cmcm", "share_of_atoms": 0.333, "formation_energy_eV_per_atom": -1.927, "structure_is_from": "our own calculations"}, {"formula": "Ge3N4", "space_group": "P6_3/m", "share_of_atoms": 0.216, "formation_energy_eV_per_atom": -0.164, "structure_is_from": "the Materials Project"}, {"formula": "Ge", "share_of_atoms": 0.018}], "energy_above_that_mixture_meV_per_atom": 12}, "structure": {"cell": {"a": 3.265, "b": 13.833, "c": 10.4}, "sites": [["Ce", "4a", 0, 0.1206, 0], ["Ce", "4a", 0, 0.1358, 0.4232], ["Hf", "4a", 0, 0.218, 0.7053], ["Ge", "4a", 0, 0.4968, 0.2334], ["N", "4a", 0, 0.054, 0.6674], ["N", "4a", 0, 0.2873, 0.0601], ["N", "4a", 0, 0.2957, 0.3439], ["N", "4a", 0, 0.3696, 0.696], ["N", "4a", 0, 0.4964, 0.9134]], "relaxed_in": "r²SCAN", "before_relaxation": {"source": "a calculated one from the Alexandria database", "space_group": "Cmc2_1", "cell": {"a": 3.28, "b": 13.867, "c": 10.38}, "sites": [["Ce", "4a", 0, 0.1224, 0], ["Ce", "4a", 0, 0.1354, 0.4244], ["Hf", "4a", 0, 0.2189, 0.7063], ["Ge", "4a", 0, 0.4951, 0.2345], ["N", "4a", 0, 0.0557, 0.6666], ["N", "4a", 0, 0.286, 0.0611], ["N", "4a", 0, 0.2966, 0.3464], ["N", "4a", 0, 0.3702, 0.698], ["N", "4a", 0, 0.4985, 0.9169]]}}, "notes_on_the_results": {"notes": ["Through its 8 N, Ce1 shares faces with 3 Ce, edges with 3 Ce, 3 Hf and 2 Ge, and corners with 4 Ce, 3 Hf and 2 Ge. Through its 8 N, Ce2 shares faces with 3 Ce and 1 Hf, edges with 3 Ce, 2 Hf and 2 Ge, and corners with 4 Ce, 2 Hf and 2 Ge. Through its 6 N, Hf shares a face with 1 Ce, edges with 5 Ce and 2 Hf, and corners with 5 Ce and 3 Ge. Through its 4 N, Ge shares edges with 4 Ce, and corners with 4 Ce, 3 Hf and 2 Ge (Ge–N–Ge 118°).", "The magnetic order is undecided, since no other order was obtained on this structure.", "A further run with spin–orbit coupling isn't counted, since we couldn't show that it has the same state of the electrons.", "The bands are those of the cell of 36 atoms that gives the energy. It is made of copies or near copies of a smaller one, of 18 atoms, but a fresh run in that ended 4.2 meV per atom higher, with no gap on its own k-mesh. Such a difference can come from another state of the electrons, from a slight distortion that is lost, or from the k-mesh.", "A further start on the same structure and k-points, with the DFT code's light search for a lower state, ended at the same energy, as far as two builds can be compared. That search tries few states, and is no full test of this one's stability, so there may be a lower one, with other bands."]}, "run_times": {"relaxation_and_ground_state": ["The learned potential PET-MAD, first guess at the structure, which DFT may not use (18 atoms): 10 s on 4 vCPUs (Intel Xeon).", "r²SCAN single point, 2 runs (18 atoms): 53 s (180 k-points, light settings) and 95 s (81 k-points, spin-polarised) on 4 vCPUs (Intel Xeon).", "r²SCAN single point, 20 runs (spin-polarised): from 16 s (18 atoms, 180 k-points, light settings) to 3.8 min (36 atoms, 96 k-points, light settings) on 16 vCPUs, summing to 30 min.", "r²SCAN relaxation, 5 runs (spin-polarised): from 2.1 min (18 atoms, 180 k-points, 7 steps) to 5.8 min (36 atoms, 90 k-points, 6 steps) on 16 vCPUs (Intel Xeon), summing to 21 min.", "r²SCAN single point with band energies (36 atoms, 270 k-points, bands at 165 k-points, spin-polarised): 94 min on 16 vCPUs (Intel Xeon).", "r²SCAN single point with density of states (18 atoms, 108 k-points, 864-point k-mesh for the density of states, spin-polarised): 1.9 min on 16 vCPUs (Intel Xeon).", "r²SCAN+SOC single point with density of states (18 atoms, 108 k-points, 864-point k-mesh for the density of states): 5.6 min on 16 vCPUs (Intel Xeon).", "r²SCAN single point with a light search for a lower state (36 atoms, 270 k-points, spin-polarised): 89 min on 16 vCPUs (Intel Xeon).", "Together these used 65 vCPU-hours."]}}